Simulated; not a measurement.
{"formula": "K2ZrSi3O9", "space_group": "P6_3/m", "property": "band gap", "method": {"name": "HSE06, without phonons or spin–orbit coupling, but for the values that name the coupling", "program": "dft"}, "values": {"band_gap_eV": 6.68, "gap_type": "indirect", "valence_top_at": "M", "conduction_bottom_at": "Γ", "least_direct_gap_eV": 6.85, "least_direct_gap_at": "Γ", "band_gap_with_spin_orbit_eV": 6.68}, "structure": {"cell": {"a": 6.927, "c": 10.242}, "sites": [["K", "4f", "1/3", "2/3", 0.0547], ["Zr", "2b", 0, 0, 0], ["Si", "6h", 0.3859, 0.1241, 0.25], ["O", "6h", 0.4841, 0.3949, 0.25], ["O", "12i", 0.0161, 0.7611, 0.6167]], "relaxed_in": "r²SCAN", "starting_structure": "a measured one from the Crystallography Open Database"}, "ground_state": {"method": "r²SCAN", "program": "dft", "energy_above_hull_meV_per_atom": 0, "band_gap_eV": 5.63, "magnetic_order": "none"}, "notes_on_the_results": {"notes": ["Spin–orbit coupling doesn't change the gap in r²SCAN on this structure, and so is taken not to change HSE06's."], "on_the_method": {"known_error": "In our tests on 19 crystals other than halides to which it gave over 6 eV, HSE06 missed the measured gap, mostly an edge of absorption, by 0.65 eV on average, and was usually too narrow."}}, "run_times": {"this_property": ["HSE06 single point with band energies (30 atoms, 18 k-points, bands at 2 k-points): 31 s on 16 vCPUs (AMD EPYC).", "r²SCAN+SOC single point with band energies (30 atoms, 48 k-points, with a search for the band edges over many further k-points): 15 s on 16 vCPUs (AMD EPYC).", "Together these used 12 vCPU-minutes.", "Of these, the runs added for a study of the band edges with spin–orbit coupling (methods run: r²SCAN+SOC) used 4.0 vCPU-minutes.", "A calculation may also rest on runs that weren't added for it."]}}